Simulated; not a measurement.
{"formula": "Sr2Co2As2N", "space_group": "C2/m", "property": "magnetic moments under pressure", "method": {"name": "r²SCAN, from cells of slightly less and more volume with the shape and atoms relaxed, at 0 K", "program": "dft", "known_error": "In our tests of r²SCAN on three strongly magnetic metals, the net moment's fall with pressure was within 12% of the measured one in two of them, but three times too small in YFe₂, and in 29 crystals whose d ln m/d ln V was 1 or more, another meta-GGA found no magnetic order in half, and typically differed by a factor of two in the rest."}, "notes": ["The remaining notes are on the crystal's structure and ground state.", "r²SCAN can give a metal moments that are too large, or that the real one lacks, and can choose the wrong order."], "caution": "The crystal's structure or ground state is in some doubt; see the notes after the results.", "values": {"log_moment_slope_with_log_volume": 1.5, "hydrostatic_bulk_modulus_GPa": 63.0}, "structure": {"cell": {"a": 11.323, "b": 3.959, "c": 7.137, "beta": 124.13}, "sites": [["Sr", "4i", 0.4455, 0, 0.6996], ["Co", "4i", 0.1767, 0, 0.0673], ["As", "4i", 0.1886, 0, 0.7411], ["N", "2a", 0, 0, 0]], "relaxed_in": "r²SCAN", "starting_structure": "a calculated one from the Alexandria database"}, "ground_state": {"method": "r²SCAN", "program": "dft", "energy_above_hull_meV_per_atom": 0, "magnetic_order": "antiferromagnetic"}, "notes_on_the_results": {"notes": ["With 2% less and more volume (steps of 0.02 in ln V), and the shape and atoms relaxed, in the same magnetic order, the pressure changes by +1.32 and −1.20 GPa, which is a bulk modulus of 63.0 GPa. Each 1% of volume changes a by 0.31%, b by 0.28% and c by 0.36%, and the angles too.", "The integral of the spin density's size, which is 0.55 μB per atom, changes by −3.09% when squeezed and by +2.90% when stretched, so d ln m/d ln V is 1.50.", "The remaining notes are on the crystal's structure and ground state.", "In its magnetic order, a distortion strains the crystal by up to 1.2% and shifts atoms by up to 0.08 Å, which is averaged out in the structure that is given."]}, "run_times": {"this_property": ["r²SCAN relaxation in a fixed cell, 9 runs (14 atoms, 336 k-points, spin-polarised): from 57 s (2 steps) to 1.9 min (5 steps) on 16 vCPUs, summing to 14 min."]}}